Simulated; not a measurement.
{"formula": "K3Tl3OsO8", "space_group": "C2/m", "property": "refractive index and optical absorption", "method": {"name": "r²SCAN by independent particles, moved to HSE06's gap, without excitons, local fields, phonons or spin–orbit coupling", "program": "dft", "known_error": "We have no test on magnets, and in our tests on 54 other crystals with direct gaps over 1.2 eV, it missed the refractive index measured below the gap by 3% on average."}, "notes": ["In a magnet one shift for all transitions is crude, and those within an ion's own shell, which colour many such crystals, are missing. With Tl, spin–orbit coupling could lower the edge by anything from almost nothing to about 1.2 eV, and no value from this spectrum is corrected for that. If p, d or f levels of Tl and Os form a band edge, spin–orbit coupling mixes them, which can brighten a weak or forbidden transition, though not one that parity forbids, and can shrink the spread between polarisations.", "Spin–orbit coupling, which is left out, may change the gap and this spectrum.", "The onsets share the error of HSE06's gap. In our one test on a magnet of a 4d or 5d metal HSE06's gap was about 2 eV wider than the measured one, and in 44 magnetic insulators of 3d metals it missed by 0.7 eV on average.", "The remaining notes are on the crystal's structure and ground state.", "With spin–orbit coupling a gap in r²SCAN is usually too narrow, so it needn't be nearer the real one than the gap without.", "The magnetic orders were compared without spin–orbit coupling, which is strong on Os, and can change which is lowest.", "r²SCAN can choose the wrong magnetic order, or give one to a crystal that really has none."], "caution": "The crystal's structure or ground state is in some doubt; see the notes after the results.", "structure": {"cell": {"a": 12.818, "b": 6.978, "c": 11.818, "beta": 106.36}, "sites": [["K", "2a", 0, 0, 0], ["K", "2d", 0, 0.5, 0.5], ["K", "8j", 0.0009, 0.2493, 0.2588], ["Tl", "4e", 0.25, 0.25, 0], ["Tl", "4f", 0.25, 0.25, 0.5], ["Tl", "4i", 0.2444, 0, 0.7451], ["Os", "4i", 0.2487, 0, 0.2548], ["O", "4i", 0.1444, 0, 0.8594], ["O", "4i", 0.1626, 0, 0.3743], ["O", "4i", 0.3402, 0, 0.1553], ["O", "4i", 0.3422, 0, 0.6224], ["O", "8j", 0.1619, 0.1983, 0.1624], ["O", "8j", 0.1635, 0.2934, 0.6417]], "relaxed_in": "r²SCAN", "starting_structure": "a calculated one from the Alexandria database"}, "values": {"refractive_index_at_long_wavelengths": 2.83, "electronic_permittivity": 8.41, "refractive_index_at_589_nm": 1.67, "refractive_index_at_589_nm_by_polarisation": {"along c": 1.22, "along b": 1.67, "perpendicular to the bc plane": 2.12}, "birefringence_at_long_wavelengths": 1.541, "birefringence_at_589_nm": 0.904, "abbe_number": null, "onset_of_direct_absorption_at_1_per_μm_eV": 1.29, "onset_above_band_gap_eV": 0.1, "onset_of_direct_absorption_at_10_per_μm_eV": 1.43, "direct_absorption_at_589_nm_per_μm": 34, "efficiency_of_an_ideal_solar_cell_0.5_μm_thick_by_direct_absorption_percent": 30.6}, "ground_state": {"method": "r²SCAN", "program": "dft", "energy_above_hull_meV_per_atom": 51, "magnetic_order": "antiferromagnetic", "kind_of_order_is_decided_in_this_method": false}, "notes_on_the_results": {"notes": ["Every transition is moved up by 0.53 eV, which makes the least direct gap 1.21 eV, as in HSE06. The band gap in HSE06 is 1.19 eV, and without phonons nothing is absorbed between the two.", "The transition across r²SCAN's least direct gap is weak: its Kane energy 2|p|²/m is 0.10 eV, as a mean over polarisations. The first transition at that point whose mean Kane energy is 1 eV or more lies 2.69 eV higher.", "Some polarisation reaches 1 per μm at 1.22 eV, and at 2.36 eV all of them do, a spread of 1.14 eV. The first polarisation lies along b and the last perpendicular to the bc plane, 90° apart. In between, the strongest absorption falls back to 1.8 per μm, at 1.30 eV.", "Up to 8 eV, the mean ε₂, smoothed by 0.1 eV, has peaks of 19 at 1.6 eV, 4.8 at 3.6 eV and 3.2 at 6.4 eV.", "Light of 589 nm lies above the direct gap, so the index there is the real part of a complex one, which we haven't tested and which can change fast with the wavelength. The mean index doesn't rise from 656 nm to 486, where it is 2.70 and 1.62, so it has no Abbe number.", "The mean indices, the absorption, its onsets and the efficiency are from n and k averaged over the three principal polarisations, whose permittivities are the eigenvalues of the complex tensor. The electronic permittivity is the mean of those eigenvalues in the static limit, and so needn't be the mean index squared. At 589 nm the three polarisations have indices of 1.22, 1.67 and 2.12, and coefficients 4πk/λ of 76, 26 and 0.93 per μm. The onsets that are given for single polarisations are for linear ones, which needn't be these. Where the polarisations differ much, a real film or powder can be far from their mean, depending on its grains' size and orientation. For the first polarisation, ε₁ is negative, and a flat face would reflect 72% of the light, so the coefficient says how fast light dies away inside the crystal, and not how much of a beam is absorbed. Strong transitions at lower photon energies push at least one polarisation's ε₁ near or below zero there. Local fields and those transitions' lifetimes would move and weaken that resonance, so the values at this wavelength are only rough.", "Sunlight (AM1.5G) offers 40.7 mA/cm² above the band gap of 1.19 eV, of which a film 500 nm thick on a mirror, with no reflection at its front, absorbs 37.3. With only the radiative loss of a perfect absorber with that gap, a film's efficiency would be 30.6%.", "The remaining notes are on the crystal's structure and ground state.", "The crystal's relaxation began in space group R-3m with 15 atoms in the primitive cell, and didn't keep that symmetry.", "The magnetic order is undecided, since the orders that were compared may have ended in different structures or states.", "The pattern of the opposed spins is in doubt, since the order that was lowest in rougher runs seems to lack a change of structure by which the ground state gained.", "Against the structure on which the magnetic orders were first compared, the lowest one's relaxation strains the crystal by up to 1.9% and shifts atoms by up to 0.28 Å.", "The ground state's band edges weren't searched for again with spin–orbit coupling, so its gap with that may be too wide.", "Without a U, the gap in r²SCAN of a compound with moments on an open d shell can be several times too narrow."]}, "run_times": {"this_property": ["HSE06 single point with band energies (60 atoms, 9 k-points, bands at 3 k-points, spin-polarised): 2.4 min on 32 vCPUs (Intel Xeon).", "r²SCAN single point with independent-particle optics (60 atoms, 128 k-points, 483 bands, k·p interpolation between the k-points, spin-polarised): 17 min on 16 vCPUs (Intel Xeon).", "r²SCAN single point with independent-particle optics (60 atoms, 128 k-points, 1 k-point for the optics, 99 empty bands, spin-polarised): 7.1 min on 16 vCPUs (Intel Xeon).", "Together these used 7.7 vCPU-hours."]}}